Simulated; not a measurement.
{"formula": "Rb4Mg3H10", "space_group": "Cmce", "property": "point defect", "of": {"defect": "interstitial Cu"}, "method": {"name": "r²SCAN supercell at one k-point, searched from several starting structures in PBEsol, corrected for its size, and set against HSE06's band edges", "program": "VASP 6.6.1, with our DFT code for the band edges and the permittivity, and pydefect 0.10.1 for the correction", "known_error": "Twenty-nine levels of Ti to Cu, nearly all in tetrahedral semiconductors, were 0.2 eV from measured ones on average, but both in gaps of over 3.5 eV were 0.8 too high; formation energies were 0.5 eV off for Schottky and Frenkel pairs, nearly all in halides, and a like calculation of neutral oxygen vacancies was 0.8 eV off."}, "notes": ["Charges from +3 to −3 were calculated, in a supercell of 102 atoms whose images lie 11.4 Å apart. There, at one mean-value k-point, away from Γ, VASP relaxed 16 defect structures with PBEsol, and then, with r²SCAN, the best at each charge that the defect held. A relaxation stops, often at its first step in the second functional, once it is predicted to gain under 4 meV more in the first or 8 meV in the second, and that gain is counted. One that runs out of steps may have up to 50 meV left. The size correction (after Kumagai and Oba) uses a static permittivity of 6.8 to 10.8 by axis.", "Where Cu has a partly filled d or f shell, its levels are less sure, since r²SCAN misplaces such a shell.", "The remaining notes are on the crystal's structure and ground state.", "The gap in r²SCAN is typically 20 to 30% too narrow, by our tests."], "caution": "Some of these results are doubtful; see the notes after them.", "structure": {"cell": {"a": 6.004, "b": 14.091, "c": 13.393}, "sites": [["Rb", "8f", 0, 0.04, 0.3611], ["Rb", "8f", 0, 0.243, 0.1042], ["Mg", "4a", 0, 0, 0], ["Mg", "8f", 0, 0.1239, 0.844], ["H", "8e", 0.25, 0.3856, 0.25], ["H", "8f", 0, 0.0252, 0.1447], ["H", "8f", 0, 0.2426, 0.3554], ["H", "16g", 0.2135, 0.0988, 0.9616]], "relaxed_in": "r²SCAN", "starting_structure": "a calculated one from the Materials Project"}, "values": {"host_band_gap_eV": 4.46, "stable_charges": [3, 1, 0, -1], "further_charges_may_be_stable": true, "transition_levels": [{"charges": "+3/+1", "above_valence_band_eV": 0.64, "below_conduction_band_eV": 3.83}, {"charges": "+1/0", "above_valence_band_eV": 3.46, "below_conduction_band_eV": 1.0}, {"charges": "0/-1", "above_valence_band_eV": 3.58, "below_conduction_band_eV": 0.88}], "formation_energy_with_fermi_level_at_valence_band_top_eV": {"+3": -2.0, "+2": -0.4, "+1": -0.73, "0": 2.73, "-1": 6.31, "-2": 11.22}, "formation_energy_with_fermi_level_in_mid_gap_eV": 1.5, "growth_for_these_energies": {"chemical_potentials_from_elements_at_0_K_eV": {"Cu": -0.28}, "in_equilibrium_with": ["elemental Mg", "solid Rb₂MgH₄ (structure by analogy)", "solid Mg₂Cu from the Materials Project"]}, "unpaired_electrons": {"+3": 0, "+1": 0, "0": 1, "-1": 0}, "capture_of_a_carrier": {"charge_before": 0, "captures": "hole", "zero_phonon_line_eV": 3.46, "relaxation_energy_eV": 1.77, "mean_phonon_energy_meV": null, "huang_rhys_factor": null, "classical_barrier_to_nonradiative_capture_eV": null, "emission_peak_if_radiative_eV": 1.69, "emission_width_at_300_K_eV": 0.86}}, "ground_state": {"method": "r²SCAN", "program": "our DFT code", "energy_above_hull_meV_per_atom": 0, "magnetic_order": "none"}, "notes_on_the_results": {"notes": ["Aligned by the mean electrostatic potential, HSE06's valence-band top lies 0.39 eV below r²SCAN's, and its conduction-band bottom 0.12 eV above r²SCAN's, whose gap is 3.95 eV with the supercell's settings. Unless it is said below, a deep level stays put while those edges move, so its depth changes by that edge's shift.", "The level (+3/+1) takes more than one electron at once (negative U), and there the charge +2 lies 0.97 eV higher.", "At a charge of +1, it has 3 H at 1.63 Å, and one Rb atom has moved 0.7 Å away from it. At a charge of 0, with one unpaired electron and 41% of the atoms' spin on one Cu, it has 2 H at 1.61 Å. At a charge of +3, it has 4 H at 1.49 to 1.53 Å, and one H atom has moved 4.0 Å off its site. At a charge of −1, it has 2 H at 1.68 to 1.70 Å, and one H atom has moved 1.2 Å away from it.", "By these energies the crystal can't form from H₂ at 1000 K and 1 bar (−0.71 eV for H), so the growth that needs the least of that gas is taken, whether or not it is the best. From its element at 0 K, whatever else that would form, it costs 0.28 eV less.", "At a charge of 0 the defect can capture a hole from the valence-band top, which frees 3.46 eV. The atoms then rearrange, by 29.1 amu^½ Å in mass-weighted distance, and give 1.77 eV to phonons, so the emission peaks at 1.69 eV. Of that relaxation, 0.35 eV is the correction for the cell's size, mostly for the ions' polarisation beyond it. The motion and its forces are only those within the cell. An atom moves by 1.5 Å or more, so that distance is too long if a like site lies nearer. By the forces that set off that motion, the phonons' mean energy is 64 meV, and so the Huang–Rhys factor is 28. That makes the band 0.79 eV wide at half its height in the cold, and 0.86 eV at 300 K. The two states' parabolas cross 0.40 eV up, which is the classical barrier to capture without light. Any error in HSE06's gap passes into these energies. One pair of parabolas doesn't describe so long a move, so the phonons' energy, the Huang–Rhys factor and the barrier can't be trusted. This isn't the light of a transition within Cu's own d or f shells, which wasn't calculated. The hole is taken from its band's edge, though by this method it first traps itself in this crystal, by 0.47 eV, which would lower the zero-phonon line by as much. In our tests in GaN, this method's emission peaks were 0.15 to 0.9 eV too low.", "With the Fermi level at the valence-band top, the formation energy is 16.79 eV at a charge of −3. By these runs that charge is never stable, and in a larger cell the defect may not keep it.", "With the Fermi level less than 0.73 eV above the valence-band top its energy is below zero, so it would form until it had pushed the Fermi level back.", "The size correction reaches 1.9 eV, so the energy at a charge of +3 is less sure. The charge 0 is stable by only 0.06 eV, which is within this method's error, so it may not be stable at all. No charge more positive than +3 was calculated, though it may reach one, so a level may be missing, and the formation energy too high. Each charge's spin was chosen at a k-point that splits degenerate levels, and in PBEsol unless another came close there, so a higher one may be the true one. Only its likeliest places were calculated, so a lower one may have been missed. Only the nearest neighbours are listed, so longer bonds may be left out. HSE06 often makes so wide a gap too narrow, by a few tenths of an eV or, in the widest, by over 2 eV, so levels may lie further from one edge or both than is given, and one just inside the true gap may be missed. The edges' error also passes into the formation energies of charged states, and of those with a shallow or localised carrier."]}, "run_times": {"this_property": ["Our DFT code, r²SCAN single point (34 atoms, 16 k-points): 17 s on 4 vCPUs (Intel Xeon).", "Our DFT code, HSE06 single point with band energies (34 atoms, 12 k-points, bands at 4 k-points): 3.0 min on 16 vCPUs (Intel Xeon).", "Our DFT code, r²SCAN single point with band energies (34 atoms, 40 k-points, bands at 4 k-points): 16 s on 16 vCPUs (Intel Xeon).", "Our DFT code, r²SCAN DFPT Γ-point phonons, permittivity and Born charges with their ground state (34 atoms, 16 k-points, further k-points of its own for the field's response): 1.7 min on 16 vCPUs (Intel Xeon).", "pydefect, finite-size charge corrections, 22 runs: 2 to 4 s each on 4 vCPUs (AMD EPYC), summing to 60 s.", "Its runs, timed or not, include those on the perfect crystal, and any on an element, but not those behind its hull of competing phases."]}}